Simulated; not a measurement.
{"fragment": "CC(O)CHC(C)O", "formula": "C5HO2", "face": "η₂-CuAl(001)", "about": "Part of a network of reactions for the thermal atomic layer deposition of CuAl on itself. The slab was cut from the crystal at rev-vdW-DF2's lattice (a = 12.064, b = 4.085, c = 6.914 Å), and is 11.3 Å thick, with its lowest 70% of atoms held and Al and Cu outermost. That cell is monoclinic, with β = 124.9°. In rev-vdW-DF2 it had the lowest surface energy of 43 endings of 6 low-index faces that aren't polar, each in its smallest cell, at chemical potentials midway between those of the film's equilibria with its two neighbouring solids. In rev-vdW-DF2's tests of this slab with Cl, CO and an adatom, a finer k-mesh than the energies' moved an energy of adsorption by up to 0.02 eV (1.6%), a wider cell (where the site was the same) by 0.01 eV (1.1%), and more held layers by 0.05 eV (3.6%), where the percentages are of those energies' mean size. The film is taken to be this form of the crystal, though it may grow in another, or be amorphous.", "method": "Plane-wave PAW DFT. rev-vdW-DF2 made the structures and vibrations, from starts that learned potentials proposed, and r²SCAN+rVV10, optB88-vdW and RPBE are single points on those structures. optB88-vdW is close kin to rev-vdW-DF2, so their agreement shows little, and RPBE has no dispersion, so it binds large fragments too weakly. A star marks what is adsorbed. Each fragment is alone in its cell on a clean face, where a film that grows is crowded and rough. Energies are electronic, with no zero-point energy unless they say so. The slab is Al60Cu55, with its lowest 80 atoms held, in a cell of 1.23 nm² by 27.5 Å, with a dipole correction. Its k-mesh is 2×2 shifted for structures and 3×3 shifted for energies, which are extrapolated from a Gaussian smearing of 0.2 eV. Each energy had a search for lower electronic states. rev-vdW-DF2's also tested for a magnet, and the other methods have spin only where it found one. Free molecules and solids were relaxed in rev-vdW-DF2 too, in cells and meshes of their own, and each method has one cutoff for them and the slab. Atoms count as bonded within 1.22 times the sum of their covalent radii plus 0.1 Å, and hollows of different stacking aren't told apart. Wavenumbers are with the slab held still, so by the reduced mass the stretch of a bond to one of its atoms is too low, by up to about half where that atom is much the lighter.", "search": "The learned potential PET-MAD relaxed 112 starts, which were made by docking it at random sites. It then tried 96 changes to the lowest. Another learned potential relaxed 144 more starts. DFT relaxed 2 of the proposed structures.", "known_errors": ["Against 9 binding energies of H, O and small molecules on Ru, Rh and Ir, derived from measurements, the mean absolute error was 0.33 eV (29% of the mean size) in rev-vdW-DF2, 0.49 (43%) in r²SCAN+rVV10, 0.33 (29%) in optB88-vdW and 0.29 (25%) in RPBE. In rev-vdW-DF2, all of them were too strong. RPBE's error is mostly that of NH₃ and two alkanes, which it binds too weakly or not at all. In rev-vdW-DF2, 7 differences between them of over 0.2 eV (0.61 on average) were 25% off, and 100% had the right sign. So rev-vdW-DF2 missed our pass mark (0.2 eV and 25%, with differences under 50% off and 85% right in sign). Trends between faces are barely tested. No measured case had a halogen, a precursor or a large ligand, or was on Mo or a compound.", "A random 75 early fragments were searched again, about three times as hard and from another seed. In rev-vdW-DF2 that found a state over 0.1 eV lower (3% of a mean formation energy) in 6 of them, by at most 0.8 eV. The larger ones among them had had about 50 to 65 starts on PET-MAD, where later ones have 112."], "first_starts_that_became_something_else_on_PET-MAD": {"cyclo[C(O)CCC(O)CH]*": 6, "CC(O)CHCCO*": 6, "cyclo[C(C)CHC(O)CO]*": 3, "CCCHC(C)O* + O*": 3, "others": 2}, "formation_energy_eV": {"reaction": "5 CH4(g) + 2 H2O(g) → CC(O)CHC(C)O* + 11.5 H2(g)", "rev-vdW-DF2": 6.81, "r²SCAN+rVV10": 7.75, "optB88-vdW": 6.48, "RPBE": 8.95, "range": "2.47 eV, 33% of their mean size (1.27 eV without RPBE)", "signs": "agree"}, "in_rev-vdW-DF2": {"bonded": "C to 2 Al and 2 Cu (×2); C to 1 Al (×3); O to 1 Al (×2)", "bonds_to_the_slab_Å": {"C1–Cu(s)": [1.91, 2.03], "C1–Al(s)": [2.02, 2.19], "C2–Al(s)": [2.33], "O3–Al(s)": [1.85], "C4–Al(s)": [2.09], "C6–Al(s)": [2.48], "C7–Cu(s)": [1.95, 2.28], "C7–Al(s)": [1.95, 2.5], "O8–Al(s)": [1.81]}, "own_bonds_Å": {"C1–C2": 1.44, "C2–O3": 1.33, "C2–C4": 1.44, "C4–H5": 1.1, "C4–C6": 1.5, "C6–C7": 1.39, "C6–O8": 1.34}, "bader_charge_e": -4.33, "bader_charges_e": {"C1": -1.38, "C2": 0.6, "O3": -1.29, "C4": -0.47, "H5": 0.07, "C6": 0.57, "C7": -1.14, "O8": -1.3}, "work_function_eV": {"clean": 4.09, "with_it": 4.57}, "d_band_centre_of_the_bonded_atoms_when_clean_eV": -3.64, "largest_move_of_a_slab_atom_Å": 0.73, "poses_and_their_eV_above_it_on_the_structures_mesh": [["C to 2 Al and 2 Cu (×2); C to 1 Al (×3); O to 1 Al (×2)", 0.0], ["C to 2 Al and 2 Cu; C to 1 Al and 1 Cu; O to 1 Al (×2); C to 1 Cu; C to 1 Al; C to 2 Al", 0.01]], "structure_Å": "C1 0.00 0.00 0.61; C2 0.01 -1.04 1.60; O3 1.19 -1.59 1.87; C4 -1.22 -1.64 2.02; H5 -1.21 -2.31 2.88; C6 -2.44 -0.81 1.73; C7 -3.47 -1.33 0.96; O8 -2.40 0.50 2.02; Cu(s) -0.26 -0.58 -1.32; Al(s) 1.94 -0.95 0.31; Al(s) -1.63 1.20 0.53; Cu(s) 1.07 1.48 0.06; Al(s) -1.52 -2.72 0.25; Cu(s) -2.83 -0.96 -1.20; Cu(s) -3.97 -2.98 0.05; Al(s) -5.05 -0.48 0.19"}, "run_times": ["a search for a fragment's poses with the learned potential PET-MAD (123 atoms): 1,118 s on 16 vCPUs (AMD EPYC).", "relaxations with a learned potential, and not DFT (123 atoms): 26 s on one shared H100.", "rev-vdW-DF2 relaxation of a slab, 3 runs (115 to 123 atoms): 109 to 217 s each on 16 vCPUs (Intel Xeon).", "rev-vdW-DF2 single point on a slab, with a search for lower electronic states, 4 runs (115 to 123 atoms): 61 to 737 s each on 16 vCPUs (Intel Xeon).", "r²SCAN+rVV10 single point on a slab, with a search for lower electronic states, 2 runs (115 to 123 atoms): 171 to 344 s each on 16 vCPUs (AMD EPYC, Intel Xeon).", "optB88-vdW single point on a slab, with a search for lower electronic states, 2 runs (115 to 123 atoms): 78 to 266 s each on 16 vCPUs (AMD EPYC, Intel Xeon).", "RPBE single point on a slab, with a search for lower electronic states, 2 runs (115 to 123 atoms): 43 to 108 s each on 16 vCPUs (AMD EPYC, Intel Xeon).", "rev-vdW-DF2 force constants of an adsorbate by finite differences in the DFT code, 2 runs (123 atoms): 752 to 1,196 s each on 16 vCPUs (AMD EPYC, Intel Xeon)."]}